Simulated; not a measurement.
{"formula": "YRu2AlC", "space_group": "Cmcm", "property": "optical response and colour of a metal", "method": {"name": "r²SCAN", "program": "dft", "known_error": "In our tests on 21 metals, its reflectance near 633 nm missed the measured one by 4 percentage points in the median, but by 19 to 28 in copper, TiN and AuAl₂, and in an earlier test by 38 in VN."}, "notes": ["The spectrum is that of independent particles, without local fields or spin–orbit coupling. The free electrons' damping isn't calculated, but taken as 0.1 eV. The transitions between bands are smeared by 0.1 eV, and their lifetimes, which would smooth peaks and dips, are left out.", "A reflectance is a flat surface's at normal incidence, and the colour is that of its mirror reflection in daylight. They and ε are means over polarisations. The film is free-standing and has that mean ε, and the sunlight is AM1.5G. The sphere is far smaller than the wavelength, and a value for a range is a mean over photon energy.", "The lowest plasmon is taken as the first energy at which ε₁ rises through zero with an ε₂ under 2, or under 5 if that zero is sharp. The strongest peak of energy loss can lie far higher. Over 8 eV ε₁ often grazes zero, so the plasmon can be many eV wide, and another zero could have counted. Its energy hasn't been tested against measurement."], "structure": {"cell": {"a": 3.898, "b": 11.129, "c": 7.204}, "sites": [["Y", "4c", 0, 0.4517, 0.25], ["Ru", "8f", 0, 0.1624, 0.0554], ["Al", "4c", 0, 0.7281, 0.25], ["C", "4a", 0, 0, 0]], "relaxed_in": "r²SCAN", "starting_structure": "a calculated one from the Alexandria database"}, "values": {"unscreened_plasma_energy_of_free_electrons_eV": 3.56, "least_unscreened_plasma_energy_over_polarisations_eV": 2.34, "polarisation_of_plasmon_and_onset": "along c", "lowest_plasmon_eV": 16.69, "interband_onset_eV": null, "reflectance_percent": {"450 nm": 48, "550 nm": 49, "633 nm": 52, "650 nm": 53}, "permittivity_at_633_nm": {"ε1": -0.11, "ε2": 19}, "interband_ε2": {"0.5 eV": 57, "0.75 eV": 40, "1 eV": 39, "1.25 eV": 25, "1.5 eV": 20, "2 eV": 19, "3 eV": 14, "5 eV": 7.4}, "plasmonic_quality_−ε1/ε2_at_633_nm": 0.01, "colour_CIELAB": {"L*": 76, "a*": 2, "b*": 1, "C*": 3}, "sunlight_absorbed_by_an_opaque_piece_percent": 44, "daylight_through_a_10_nm_film_percent": 27, "width_of_hyperbolic_range_eV": 0.0, "absorption_of_a_small_sphere_in_water_um2_per_um3": {"400 to 700 nm": 16, "700 to 1350 nm": 6.7}, "mean_interband_ε2_from_800_to_2500_nm": 34}, "ground_state": {"method": "r²SCAN", "program": "dft", "energy_above_hull_meV_per_atom": 36, "magnetic_order": "none"}, "notes_on_the_results": {"notes": ["The free electrons' plasma energy is 3.56 eV (3.8 along a, 2.3 along b and 4.2 along c). The plasmon is given for light polarised along c, where the crystal conducts best. That polarisation's ε₁ first rises through zero at 1.47 eV, but with an ε₂ of 15 that is too damped to count as a plasmon. The lowest zero that is sharp, or has little loss, is the plasmon at 16.69 eV.", "For light polarised along c, the ε₂ of the transitions between bands is already over 1 at 0.3 eV, the lowest energy that is looked at, so no onset is given. A clear window, in which it stays under 1 just above the plasmon, is looked for only where the plasmon lies under 5 eV.", "At 633 nm, by axis, ε is 2.3 + 16i along a, −1.5 + 28i along b and −1.1 + 13i along c. Depending on the polarisation, it reflects 48% along a, 60% along b and 49% along c, a contrast of 12 points.", "The absorption of a small sphere of it in water has no strong, clear peak between 0.5 and 5 eV, but rises to 57 μm² per μm³ by 5 eV. The sphere's plasmon needs ε₁ near −3.5 and a small ε₂.", "From 5.52 eV to 8 eV, the highest that is looked at, ε₁ is negative for one polarisation and positive for another, and that is the widest of several such stretches. But to count as hyperbolic it has to be larger in size than ε₂ in both, and no such range is 0.05 eV wide. Within that stretch it comes nearest at 7.99 eV, where ε is 0.67 + 4.5i along a, −2.2 + 5.7i along b and −0.68 + 3.7i along c."]}, "run_times": {"this_property": ["r²SCAN single point with independent-particle optics (10 atoms, 400 k-points, 130 bands, k·p interpolation between the k-points): 2.8 min on 4 vCPUs (Intel Xeon)."]}}